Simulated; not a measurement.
{"formula": "Li2MnO3", "space_group": "C2/m", "property": "dielectric response", "method": {"name": "r²SCAN+U (U = 1.7 eV on Mn) finite displacements for the vibrations and the Born charges, by forces and Berry phases, and HSE06 perturbation theory for the electronic permittivity, at 0 K, in its magnetic order", "program": "dft", "known_error": "In our tests of this method on magnetic insulators in which HSE06 gave a value, most of them with a U, the electronic permittivity was typically 5% from the measured one (12 crystals, whose mean errors reached 10%), and the static one typically 7% (15, many measured at room temperature, whose mean errors reached 21%)."}, "notes": ["Perturbation theory here doesn't take r²SCAN with spin, so the electronic permittivity is HSE06's, on the same structure.", "The indices and the reflectance, at normal incidence, hold well below the gap and above the vibrations, and the polarisability is by Clausius and Mossotti's relation. A single permittivity is a mean over directions, and the single index and the reflectance follow from the mean electronic permittivity. The principal indices are listed lowest first, and the birefringence is their spread.", "Tensors have x along a and y in the plane of a and b, and a Born tensor is that of the atom at its site's listed position, with a row for each direction of the field. An element's sites are numbered in the structure's order.", "The listed frequencies are harmonic, at Γ and transverse, with each degenerate set given once. Stability away from Γ wasn't calculated.", "The remaining notes are on the crystal's structure and ground state.", "In our tests on oxides, the gap in r²SCAN with a U missed measured ones by 0.5 eV on average, and was about as often too wide as too narrow.", "r²SCAN+U can choose the wrong magnetic order, or give one to a crystal that really has none."], "caution": "The crystal's structure or ground state is in some doubt; see the notes after the results.", "values": {"static_permittivity": 16.0, "electronic_permittivity": 4.78, "ionic_permittivity": 11.3, "refractive_index": 2.19, "principal_refractive_indices": [1.907, 2.301, 2.327], "birefringence": 0.42, "reflectance_below_the_gap": 0.139, "electronic_polarisability_Å3_per_formula_unit": 6.57, "static_permittivity_tensor": [[19.8, 0, -0.9], [0, 17.0, 0], [-0.9, 0, 11.3]], "electronic_permittivity_tensor": [[5.41, 0, 0], [0, 5.3, 0], [0, 0, 3.64]], "born_charges_e": [{"site": "Li1", "mean": 1.28, "tensor": [[0.75, 0, 0.12], [0, 1.42, 0], [0.01, 0, 1.66]]}, {"site": "Li2", "mean": 1.0, "tensor": [[1.28, 0, 0.02], [0, 1.29, 0], [-0.01, 0, 0.43]]}, {"site": "Li3", "mean": 1.28, "tensor": [[1.26, 0, -0.05], [0, 0.92, 0], [0, 0, 1.65]]}, {"site": "Mn", "mean": 3.69, "tensor": [[4.66, 0, 0], [0, 4.55, 0], [0.01, 0, 1.85]]}, {"site": "O1", "mean": -2.06, "tensor": [[-1.53, 0, -0.57], [0, -3.09, 0], [-0.39, 0, -1.55]]}, {"site": "O2", "mean": -2.02, "tensor": [[-2.7, -0.73, 0.28], [-0.64, -1.87, -0.47], [0.19, -0.34, -1.5]]}], "infrared_active_frequencies_cm-1": [207, 255, 272, 347, 349, 367, 402, 426, 430, 446, 446, 480, 499, 500, 536, 537, 632, 647], "permittivity_that_each_adds": [2.01, 1.24, 1.13, 0.25, 0.06, 0.01, 1.05, 1.04, 0.88, 0.91, 0.59, 0.23, 0.8, 0.92, 0.0, 0.05, 0.0, 0.08], "other_optical_frequencies_cm-1": [252, 312, 332, 347, 379, 382, 433, 450, 450, 497, 507, 516, 583, 586, 640], "highest_polar_longitudinal_frequency_cm-1": 746}, "measured": ["The measured static permittivity is 12.5, by microwave dielectric measurement, on a sintered ceramic (Fu and Chen, Ferroelectrics, 2023).", "A static permittivity can change greatly with temperature where a phonon is soft.", "Measured: highest zone-centre phonon 615 cm⁻¹ (monoclinic layered, powder, Raman spectroscopy)."], "structure": {"cell": {"a": 4.919, "b": 8.507, "c": 5, "beta": 109.42}, "sites": [["Li", "2a", 0, 0, 0], ["Li", "2d", 0, 0.5, 0.5], ["Li", "4g", 0, 0.3389, 0], ["Mn", "4h", 0, 0.1671, 0.5], ["O", "4i", 0.2191, 0, 0.7272], ["O", "8j", 0.2461, 0.1785, 0.2761]], "relaxed_in": "r²SCAN+U (U = 1.7 eV on Mn)", "starting_structure": "a measured one from the Crystallography Open Database"}, "ground_state": {"method": "r²SCAN+U", "program": "dft", "energy_above_hull_meV_per_atom": 0, "magnetic_order": "antiferromagnetic", "kind_of_order_is_decided_in_this_method": false}, "notes_on_the_results": {"notes": ["Of the 11.3 that the ions add to the mean permittivity, 2.01 comes from the vibration at 207 cm⁻¹ (kinetic energy 91% Li), 1.24 from that at 255 cm⁻¹ (91% Li) and 1.13 from that at 272 cm⁻¹ (85% Li and 10% O). The polar vibrations' mean frequency, weighted by what each adds and taken over inverse squares, is 311 cm⁻¹.", "The lowest optical vibration's kinetic energy is 91% Li, and the highest one's 40% Mn, 39% O and 21% Li.", "The structure's symmetry forbids piezoelectricity.", "For comparison, the crystal was relaxed again and calculated wholly in PBEsol, with a U of 3.9 eV on Mn. Its volume there is 0.3% larger. Its gap on the k-mesh is then 2.46 eV. That gives a mean electronic permittivity of 5.49 and a static one of 16.7, with the lowest vibration at 201 cm⁻¹. That relaxation, and any run in PBEsol with phonons or Berry phases, count in this record's times, but not in its values.", "The remaining notes are on the crystal's structure and ground state.", "The magnetic order is undecided, since the lowest states are too close to rank with confidence.", "The gap depends on the order: in r²SCAN+U and on the same k-points, another state, with a net moment of 3.0 μB per formula unit, has a gap that is 0.29 eV narrower."]}, "run_times": {"this_property": ["r²SCAN+U finite-difference Γ-point phonons with their ground state (24 atoms, 96 k-points, spin-polarised): 2.7 min on 16 vCPUs (AMD EPYC).", "r²SCAN+U single point with Berry-phase polarisation, 23 runs (24 atoms, 108 k-points, spin-polarised): 13 to 44 s each on 16 vCPUs, summing to 8.7 min.", "HSE06 single point (24 atoms, 24 k-points, spin-polarised): 28 s on 16 vCPUs (Intel Xeon).", "HSE06 DFPT permittivity and Born charges with their ground state (24 atoms, 24 k-points, further k-points of its own for the field's response, spin-polarised): 4.0 min on 16 vCPUs (Intel Xeon).", "PBEsol+U single point (24 atoms, 50 k-points, spin-polarised): 10 s on 4 vCPUs (AMD EPYC).", "PBEsol+U single point (24 atoms, 216 k-points, spin-polarised): 13 s on 16 vCPUs (AMD EPYC).", "PBEsol+U relaxation (24 atoms, 50 k-points, spin-polarised, 5 steps): 8 s on 16 vCPUs (AMD EPYC).", "PBEsol+U single point with band energies, 3 runs (24 atoms, 216 k-points, spin-polarised): from 16 s (bands at 58 k-points) to 18 s (bands at 110 k-points) on 16 vCPUs (AMD EPYC), summing to 51 s.", "PBEsol+U DFPT Γ-point phonons, permittivity and Born charges with their ground state (24 atoms, 96 k-points, further k-points of its own for the field's response, spin-polarised): 2.4 min on 16 vCPUs (Intel Xeon).", "Together these used 5.2 vCPU-hours."]}}